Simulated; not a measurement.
{"formula": "In6MoO12", "space_group": "R-3", "property": "point defect", "of": {"defect": "O vacancy", "site": ["O", "18f", 0.0172, 0.1768, 0.8814]}, "method": {"name": "DD-RSH-CAM supercell at one k-point, with the atoms held where r²SCAN left them after a search in PBEsol, and corrected for its size", "program": "VASP 6.6.1, with our DFT code for the band gap and the permittivities, and pydefect 0.10.1 for the correction", "known_error": "Seven anion vacancies' levels were 0.2 eV from measured ones on average."}, "notes": ["The remaining notes are on the crystal's structure and ground state.", "The gap in r²SCAN is typically 20 to 30% too narrow, by our tests."], "caution": "Some of these results are doubtful; see the notes after them.", "structure": {"cell": {"a": 9.508, "c": 8.951}, "sites": [["In", "18f", 0.0336, 0.2497, 0.6445], ["Mo", "3a", 0, 0, 0], ["O", "18f", 0.0172, 0.1768, 0.8814], ["O", "18f", 0.0195, 0.2187, 0.3946]], "relaxed_in": "r²SCAN", "starting_structure": "a calculated one from the Alexandria database"}, "values": {"host_band_gap_eV": 4.51, "stable_charges": null, "transition_levels": [{"charges": "+2/+1", "above_valence_band_eV": null, "below_conduction_band_eV": null}, {"charges": "+1/0", "above_valence_band_eV": null, "below_conduction_band_eV": null}]}, "ground_state": {"method": "r²SCAN", "program": "our DFT code", "energy_above_hull_meV_per_atom": 32, "magnetic_order": "none"}, "notes_on_the_results": {"notes": ["Charges from +2 to 0 were calculated, in a supercell of 76 atoms whose images lie 9.5 Å apart. There, at one mean-value k-point, away from Γ, VASP relaxed seven defect structures with PBEsol, and then, with r²SCAN, the best at each charge that the defect held. A relaxation stops, often at its first step in the second functional, once it is predicted to gain under 4 meV more in the first or 8 meV in the second, and that gain is counted. One that runs out of steps may have up to 50 meV left. The size correction (after Kumagai and Oba) uses a static permittivity of 21 to 99 by axis. Of two sites it is on the one that is lowest at a charge of +2, by 0.40 eV in PBEsol. Its other charges were started only there, and on another site its levels may differ.", "VASP then ran DD-RSH-CAM on two of the defect's structures and on the perfect cell, with the atoms held. Those are the states that were stable in r²SCAN or might become so, and the hybrid hasn't tested any other charge. The valence-band top is the perfect cell's highest level, moved by r²SCAN's step from its k-point to the true top, and the gap of 4.5 eV is DD-RSH-CAM's by our DFT code. DD-RSH-CAM's share of exact exchange falls from 100% at short range to 19% at long range, which is the inverse of the crystal's electronic permittivity, and is half way between at 0.3 Å. Where a band edge is made of d levels whose shell isn't full, DD-RSH-CAM's gap can be far too wide: by 1 to 3 eV in the monoxides from MnO to NiO (Liu et al., 2020, J. Phys.: Condens. Matter 32, 015502). In our tests it is 0.7 eV too wide in TiO₂, whose shell is empty, and in LiCoO₂, whose cobalt has no moment, it is 6.5 eV where HSE06 gives 4.2.", "The study in r²SCAN has these doubts. An electron traps itself beside it by 0.66 eV, and in the perfect crystal by 0.64 eV, so the defect hardly binds it, and the energy and levels at a charge of +1 aren't counted. The hybrid ran only on its structures, so a level beside a charge of +1 isn't settled here either.", "As the Fermi level rises through the gap, the defect's charge seems to go from +2 to +1, then 0. (+2/+1) isn't settled, and came out 3.58 eV above the valence-band top and 0.93 eV below the conduction-band bottom. (+1/0) isn't settled: at a charge of 0, a further electron may well be held like the one before it, but this method can't show by how much. It isn't known whether the defect can turn negative.", "Counting from the valence-band top, the study from r²SCAN's energies, in HSE06's gap of 3.7 eV, has (+2/+1) at 3.01 eV; (+1/0) not settled. That puts (+2/+1) 0.66 eV below HSE06's conduction-band bottom. That study's energy at a charge of +1 isn't plain r²SCAN's, whose self-interaction tends to spread a carrier. The trapped electron's energy is taken from its orbital, as calculated in the same structure without that carrier. Not all of that study's levels are settled.", "At a charge of +2, its nearest Mo (at first 1.92 Å away) moves about 0.25 Å outwards, and its 2 nearest In (at first 2.21 to 2.29 Å away) move about 0.2 Å outwards. At a charge of +1, with one unpaired electron and 86% of the atoms' spin on one Mo, its nearest Mo (at first 1.92 Å away) moves about 0.3 Å outwards, and its 2 nearest In (at first 2.21 to 2.29 Å away) move about 0.2 Å outwards.", "At a charge of +1, DD-RSH-CAM leaves a force of 0.7 eV/Å, net of any in the perfect cell, on an atom, so that state might gain up to some tenths of an eV by relaxing. With self-interaction taken out, the study in r²SCAN traps an electron 0.66 eV from the conduction-band bottom, at a charge of +1. Methods can differ by half an eV or more on such a carrier, even on one structure."]}, "run_times": {"this_property": ["Our DFT code, r²SCAN DFPT permittivity and Born charges with their ground state (19 atoms, 81 k-points, further k-points of its own for the field's response): 20 s on 16 vCPUs (AMD EPYC).", "Our DFT code, RPA@r²SCAN dielectric matrix at one q-point with its ground state (19 atoms, 4 k-points, 974 empty bands, 150 eV screening cutoff): 18 s on 16 vCPUs (AMD EPYC).", "Our DFT code, DD-RSH-CAM single point (19 atoms, 54 k-points): 71 s on 16 vCPUs (AMD EPYC).", "Our DFT code, DD-RSH-CAM's screened stand-in single point with band energies (19 atoms, 54 k-points, bands at 3 k-points): 75 s on 16 vCPUs (AMD EPYC).", "Our DFT code, r²SCAN single point (19 atoms, 54 k-points): 9 s on 4 vCPUs (Intel Xeon 6975P-C).", "Our DFT code, HSE06 single point with band energies (19 atoms, 54 k-points, bands at 3 k-points): 57 s on 16 vCPUs (AMD EPYC).", "Our DFT code, r²SCAN single point with band energies (19 atoms, 100 k-points, bands at 4 k-points): 5 s on 16 vCPUs (Intel Xeon).", "Our DFT code, r²SCAN DFPT Γ-point phonons, permittivity and Born charges with their ground state (19 atoms, 81 k-points, further k-points of its own for the field's response): 62 s on 16 vCPUs (AMD EPYC).", "Our DFT code, r²SCAN DFPT Γ-point phonons with their ground state (19 atoms, 275 k-points): 84 s on 16 vCPUs (AMD EPYC).", "pydefect, finite-size charge corrections, 12 runs: 2 to 4 s each on 4 vCPUs, summing to 29 s.", "Its runs, timed or not, include those on the perfect crystal, and the semilocal search for the defect's structures."]}}